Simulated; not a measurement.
{"formula": "Ca4AuZn2", "space_group": "I4/mmm", "property": "electric field gradients and quadrupole couplings", "method": {"name": "r²SCAN", "program": "dft", "known_error": "These runs use the DFT code's usual PAW data, as the ground state did."}, "notes": ["The gradients are for atoms at rest. Vzz is the tensor's principal value of largest size. A coupling is the size of eQVzz/h, for the isotope's tabulated quadrupole moment Q (Stone, IAEA, INDC(NDS)-0833, 2021).", "Spin–orbit coupling is left out, which can move the gradients at and beside Au. In our tests it moved some heavy elements' by next to nothing, and Bi's in Bi₂Se₃ by over half.", "The gradients are those of the magnetic state, whose order, uneven filling of the orbitals or slight distortion can give a site a gradient or an asymmetry that the structure's symmetry forbids. Where it makes a site's atoms differ, the largest is given. An NQR line leaves out the hyperfine field of that order, which would split it."], "caution": "Some of these results are doubtful; see the notes after them.", "values": {"sites": {"Ca": {"Vzz_1e21_V_per_m2": 2.51, "asymmetry": 0.1, "isotope": "43Ca", "quadrupole_coupling_size_MHz": 2.48, "highest_NQR_line_MHz": 0.53}, "Au": {"Vzz_1e21_V_per_m2": 16.5, "asymmetry": 0.0, "Vzz_axis": "along c", "isotope": "197Au", "quadrupole_coupling_size_MHz": 218, "highest_NQR_line_MHz": 109}, "Zn": {"Vzz_1e21_V_per_m2": -0.96, "asymmetry": 0.89, "isotope": "67Zn", "quadrupole_coupling_size_MHz": 2.82, "highest_NQR_line_MHz": 0.76}}}, "structure": {"cell": {"a": 7.316, "c": 7.204}, "sites": [["Ca", "8f", 0.25, 0.25, 0.25], ["Au", "2a", 0, 0, 0], ["Zn", "4c", 0, 0.5, 0]], "relaxed_in": "r²SCAN", "starting_structure": "a calculated one from the Alexandria database"}, "ground_state": {"method": "r²SCAN", "program": "dft", "energy_above_hull_meV_per_atom": 101, "magnetic_order": "antiferromagnetic"}, "notes_on_the_results": {"notes": ["At Au, a coarser mesh of k-points changes the gradient by 11%.", "The gradient at Au is less sure than the known error says. Those of linear gold(I) were 11 to 38% too small, and those of square-planar gold(III) up to 1.9 mm/s off, most of all where the measured one is near zero.", "At Ca and Zn, a coarser mesh of k-points may change the gradient by up to a quarter, or by 0.04 × 10²¹ V/m² where it is small.", "Where the asymmetry is near 1, Vzz's sign and axis say little.", "The remaining notes are on the crystal's structure and ground state.", "Only some starts reach its moments, and DFT often gives such a metal moments that the real one lacks, so this one's may not be real."]}, "run_times": {"this_property": ["r²SCAN single point with electric field gradients (14 atoms, 490 k-points, spin-polarised): 3.4 min on 4 vCPUs (Intel Xeon).", "r²SCAN single point with electric field gradients on a coarser k-mesh as a check (14 atoms, 250 k-points, spin-polarised): 3.3 min on 4 vCPUs (Intel Xeon).", "Together these used 27 vCPU-minutes."]}}